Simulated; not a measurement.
{"formula": "FeRhGe2", "space_group": "Pmc2_1", "property": "electric field gradients and quadrupole couplings", "method": {"name": "r²SCAN", "program": "dft", "known_error": "In our tests on 74 crystals, none a known magnet or with a U, 83 quadrupole couplings lay typically 10% from the measured ones, but small ones can be far off, and in four salts with nearly degenerate d orbitals Fe's Mössbauer splittings were mostly 1.6 to 3 times too large."}, "notes": ["The gradients are for atoms at rest. Vzz is the tensor's principal value of largest size. A coupling is the size of eQVzz/h, for the isotope's tabulated quadrupole moment Q (Stone, IAEA, INDC(NDS)-0833, 2021). A site's number counts its element's sites in the structure's order.", "The gradients are those of the magnetic state, whose order, uneven filling of the orbitals or slight distortion can give a site a gradient or an asymmetry that the structure's symmetry forbids. Where it makes a site's atoms differ, the largest is given. An NQR line leaves out the hyperfine field of that order, which would split it.", "The remaining notes are on the crystal's structure and ground state.", "r²SCAN puts the magnetic metals Cr, Fe and Co too low in energy beside many of their compounds, so one that has been made can seem unstable, most of all where that element is among its competing phases.", "r²SCAN can give a metal moments that are too large, or that the real one lacks, and can choose the wrong order."], "caution": "Some of these results are doubtful; see the notes after them.", "structure": {"cell": {"a": 3.378, "b": 6.278, "c": 5.589}, "sites": [["Fe", "2a", 0, 0.0475, 0], ["Rh", "2b", 0.5, 0.4369, 0.0108], ["Ge", "2a", 0, 0.3234, 0.319], ["Ge", "2b", 0.5, 0.1801, 0.6881]], "relaxed_in": "r²SCAN", "starting_structure": "a calculated one from the Open Quantum Materials Database"}, "values": {"sites": {"Fe": {"Vzz_1e21_V_per_m2": 4.74, "asymmetry": 0.16}, "Rh": {"Vzz_1e21_V_per_m2": 3.71, "asymmetry": 0.44}, "Ge1": {"Vzz_1e21_V_per_m2": -5.88, "asymmetry": 0.01, "Vzz_axis": "at 14° to its shortest bond (to Fe)", "isotope": "73Ge", "quadrupole_coupling_size_MHz": 27.9, "highest_NQR_line_MHz": 4.65}, "Ge2": {"Vzz_1e21_V_per_m2": -9.43, "asymmetry": 0.17, "Vzz_axis": "towards a neighbouring Rh", "isotope": "73Ge", "quadrupole_coupling_size_MHz": 44.7, "highest_NQR_line_MHz": 7.43}}}, "ground_state": {"method": "r²SCAN", "program": "dft", "energy_above_hull_meV_per_atom": 70, "magnetic_order": "antiferromagnetic"}, "notes_on_the_results": {"notes": ["By Löwdin's projections, Ge1's p orbital along the axis of Vzz holds 1.03 electrons, and the two across it 0.89 each on average; Ge2's p orbital along the axis of Vzz holds 1.07 electrons, and the two across it 0.94 each on average. These counts move charge from anions to cations, so they compare only between sites with like neighbours, and to about 0.03 electron. In our tests an imbalance of under 0.2 electron followed the gradient poorly.", "At Fe and Rh, a coarser mesh of k-points may change the gradient by up to a quarter, or by 0.04 × 10²¹ V/m² where it is small."]}, "run_times": {"this_property": ["r²SCAN single point with electric field gradients, 2 runs (16 atoms, spin-polarised): 45 s (378 k-points) and 1.8 min (792 k-points) on 16 vCPUs (AMD EPYC).", "r²SCAN single point (16 atoms, 378 k-points, spin-polarised): 84 s on 16 vCPUs (Intel Xeon).", "Together these used 63 vCPU-minutes."]}}